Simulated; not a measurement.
{"formula": "Pd2Au3Sn8", "space_group": "P2/m", "property": "orbital make-up of the electronic states", "method": {"name": "r²SCAN, with Löwdin's projections of the states", "program": "our DFT code", "known_error": "In our tests on 61 crystals, our DFT code and VASP agreed within 0.05 eV on a centre and 1 point on a share nine times in ten, but another choice of orbitals often changes a share by 10 to 60% of itself, and typically moves a centre by 0.1 eV, or by 0.3 for an early metal's d and 0.7 for a metal's p."}, "notes": ["Our DFT code projects the states on free atoms' orbitals, made orthogonal by Löwdin's method, and our own script averages over energy, so counts and shares are approximate.", "A shell's centre is the mean energy of the middle 80% of its filled states, over all its element's atoms, and its marks are the means around their 10% and 90% points. Its count includes its share of the bonds, so a formally empty shell has one too.", "Energies are from the Fermi level, and states are counted down to −12 eV, or −17 for Sn 5s and Sn 5p. A shell may have gaps between its marks, so its centre is a mean and needn't be a level. Weight in a distant band can pull a mark far out, and the centre too.", "Densities of states are of both spins, and are converged to about 5%, except beside narrow peaks and in dips. Those at the Fermi level are averaged over about 0.1 eV, so beside a steep edge they take in its tail.", "The rest of the states lies in shells that aren't named, such as most elements' outer s, or in no orbital, as between the atoms. Most metals' empty p shells aren't projected on, so their neighbours' counts and shares take in part of that weight.", "These states are calculated without spin–orbit coupling, which would split Au 5d and Sn 5p.", "The remaining notes are on the crystal's structure and ground state.", "r²SCAN puts grey tin, the reference for Sn, about 0.1 eV per atom too far below white tin, the metal (against the real difference in Mehl et al., arXiv:2010.07168). So a metal's formation energy can be about 0.1 eV too high for each Sn atom, as our fit to measured intermetallics also finds, with a wide scatter. That changes its energy above the hull only where elemental Sn is a competing phase."], "structure": {"cell": {"a": 8.878, "b": 4, "c": 8.891, "beta": 102.26}, "sites": [["Pd", "2m", 0.2521, 0, 0.2549], ["Au", "1a", 0, 0, 0], ["Au", "2n", 0.2512, 0.5, 0.7383], ["Sn", "2m", 0.0291, 0, 0.6723], ["Sn", "2m", 0.4708, 0, 0.8256], ["Sn", "2n", 0.2232, 0.5, 0.0393], ["Sn", "2n", 0.3314, 0.5, 0.4567]], "relaxed_in": "r²SCAN", "starting_structure": "a calculated one from the Alexandria database"}, "values": {"filled_shells": {"Pd 4d": {"electrons_per_atom": 9.3, "centre_eV": -3.64, "lower_mark_eV": -5.3, "upper_mark_eV": -2.3}, "Au 5d": {"electrons_per_atom": 9.6, "centre_eV": -5.23, "lower_mark_eV": -6.4, "upper_mark_eV": -3.9}, "Sn 5s": {"electrons_per_atom": 1.6, "centre_eV": -7.06, "lower_mark_eV": -9.5, "upper_mark_eV": -2.2}, "Sn 5p": {"electrons_per_atom": 2.5, "centre_eV": -3.01, "lower_mark_eV": -7.1, "upper_mark_eV": -0.5}}, "states_at_the_fermi_level_per_eV_per_atom": 0.37, "mean_states_per_eV_per_atom_in_ranges_from_the_fermi_level": {"−1.5 to 0 eV": 0.47, "−0.3 to 0 eV": 0.4, "0 to 0.3 eV": 0.39, "0 to 1.5 eV": 0.37}, "shares_at_the_fermi_level_percent": {"Sn 5p": 74, "Sn 5s": 9, "Pd 4d": 5, "Au 5d": 4, "the rest": 8}, "states_at_the_fermi_level_per_eV_per_atom_of_its_element": {"Pd 4d": 0.13, "Au 5d": 0.062, "Sn 5s": 0.053, "Sn 5p": 0.45}}, "ground_state": {"method": "r²SCAN", "program": "our DFT code", "energy_above_hull_meV_per_atom": 31, "magnetic_order": "none"}, "notes_on_the_results": {"notes": ["Within 1.5 eV of the Fermi level the density of states, per eV and atom and averaged over about 0.1 eV, is highest (0.53) at −0.95 eV. Within 1.5 eV of the Fermi level it is lowest (0.32) at +0.50 eV."]}, "run_times": {"this_property": ["Our DFT code, r²SCAN single point with density of states (13 atoms, 144 k-points, 1,088-point k-mesh for the density of states): 82 s on 16 vCPUs (AMD EPYC)."]}}